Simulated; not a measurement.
{"formula": "YVO4", "space_group": "P4/nbm", "property": "elastic stiffness", "method": {"name": "r²SCAN, from the stresses under strains of about 1% with the atoms relaxed, at 0 K", "program": "dft", "known_error": "In our tests of r²SCAN on semiconductors and insulators without moments, the bulk modulus was typically 6% from the measured one (167 crystals), and the shear modulus 4%, mostly too high (57)."}, "notes": ["The constants are the independent ones, in Voigt's notation, with x along a and y in the plane of a and b.", "The first three moduli are a polycrystal's, as Hill's means of Reuss's and Voigt's bounds, and they give the sound speeds and the Debye temperature. The hydrostatic bulk modulus is a single crystal's, in the limit of zero pressure. The minimum conductivity is Cahill's estimate of what vibrations alone would carry in the same solid fully disordered, at high temperature, and isn't the crystal's.", "An elastically stable crystal can still have unstable vibrations.", "The remaining notes are on the crystal's structure and ground state.", "In our tests on thirteen oxides of pentavalent V, the gap in r²SCAN was from 13% narrower than the measured one to 30% wider, and more often wider."], "values": {"bulk_modulus_GPa": 153, "shear_modulus_GPa": 63.6, "young_modulus_GPa": 168, "poisson_ratio": 0.32, "elastically_stable": true, "elastic_constants_GPa": {"C11": 218, "C12": 99.2, "C13": 117, "C33": 290, "C44": 66.1, "C66": 57.4}, "density_g_per_cm3": 4.83, "hydrostatic_bulk_modulus_GPa": 151, "bulk_modulus_bounds_GPa": [151, 155], "shear_modulus_bounds_GPa": [63.3, 64.0], "universal_anisotropy_index": 0.09, "bulk_over_shear_modulus": 2.4, "young_moduli_along_x_y_z_GPa": [155, 155, 203], "linear_compressibilities_along_x_y_z_per_TPa": [2.68, 2.68, 1.29], "longitudinal_sound_speed_km_per_s": 7.01, "transverse_sound_speed_km_per_s": 3.63, "mean_sound_speed_km_per_s": 4.06, "debye_temperature_K": 533, "minimum_lattice_thermal_conductivity_W_per_m_K": 1.5}, "measured": ["Measured on YVO4 (I41/amd): Poisson's ratio 0.33 (single crystal, Nd-doped).", "Measured on YVO4 (I41/amd): Young's modulus 133 GPa.", "Measured on YVO4 (I41/amd): bulk modulus 138 GPa.", "Measured on YVO4 (I41/amd): bulk modulus 130 GPa (powder, high-pressure X-ray diffraction in nitrogen).", "Measured on YVO4 (I41/amd): density 4.22 g/cm³ (298 K)."], "structure": {"origin_choice": 2, "cell": {"a": 5.442, "c": 4.735}, "sites": [["Y", "2a", 0.25, 0.25, 0], ["V", "2d", 0.75, 0.25, 0.5], ["O", "8m", 0.0795, 0.9205, 0.2618]], "relaxed_in": "r²SCAN", "starting_structure": "a calculated one from the Open Quantum Materials Database"}, "ground_state": {"method": "r²SCAN", "program": "dft", "energy_above_hull_meV_per_atom": 77, "magnetic_order": "none"}, "notes_on_the_results": {"notes": ["The remaining notes are on the crystal's structure and ground state.", "The crystal's relaxation began in space group P2/c with 12 atoms in the primitive cell, and ended within 0.03 Å of the higher symmetry of space group P4/nbm.", "The crystal lies 77 meV per atom above another structure of this formula, a measured one (COD 9009764) in space group I4_1/amd."]}, "run_times": {"this_property": ["r²SCAN relaxation in a fixed cell for the elastic constants, 2 runs (12 atoms, 128 k-points, 5 steps): 13 to 17 s each on 16 vCPUs (Intel Xeon).", "r²SCAN relaxation in a fixed cell for the elastic constants, 3 runs (12 atoms, 128 k-points): from 8 s (1 step) to 21 s (5 steps) on 4 vCPUs (Intel Xeon), summing to 49 s.", "Together these used 11 vCPU-minutes."]}}